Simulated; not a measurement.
{"formula": "Sr4PbO6", "space_group": "R-3c", "property": "orbital make-up of the electronic states", "method": {"name": "r²SCAN, with Löwdin's projections of the states", "program": "our DFT code", "known_error": "In our tests on 61 crystals, our DFT code and VASP agreed within 0.05 eV on a centre and 1 point on a share nine times in ten, but another choice of orbitals often changes a share by 10 to 60% of itself, and typically moves a centre by 0.1 eV, or by 0.3 for an early metal's d and 0.7 for a metal's p."}, "notes": ["Our DFT code projects the states on free atoms' orbitals, made orthogonal by Löwdin's method, and our own script averages over energy, so counts and shares are approximate.", "A shell's centre is the mean energy of the middle 80% of its filled states, over all its element's atoms, and its marks are the means around their 10% and 90% points. Its count includes its share of the bonds, so a formally empty shell has one too.", "What a shell has below the lowest energy that is counted, as in the 2s bands of N, O and F, is left out, so its count can be short.", "Energies are from the valence-band top, and states are counted down to −12 eV, or −17 for Pb 6s. A shell may have gaps between its marks, so its centre is a mean and needn't be a level. Weight in a distant band can pull a mark far out, and the centre too.", "The shares of the highest filled and the lowest empty state are means over any states that are degenerate with them. Those within 0.3 eV can differ, since a flatter band nearby can outweigh that state.", "The empty d shell of Sr is projected on for the shares, and not for the counts.", "The d shell of Sr is wide enough to take in part of the neighbours' states, so its weight in the filled states can be too high.", "These states are calculated without spin–orbit coupling, which would split Pb 6p.", "The remaining notes are on the crystal's structure and ground state.", "The gap in r²SCAN is typically 20 to 30% too narrow, by our tests."], "caution": "Some of these results are doubtful; see the notes after them.", "structure": {"cell": {"a": 10.036, "c": 12.142}, "sites": [["Sr", "6a", 0, 0, 0.25], ["Sr", "18e", 0.3586, 0, 0.25], ["Pb", "6b", 0, 0, 0], ["O", "36f", 0.0304, 0.1912, 0.3944]], "relaxed_in": "r²SCAN", "starting_structure": "a calculated one from the Alexandria database"}, "values": {"filled_shells": {"Pb 6s": {"electrons_per_atom": 1.0, "centre_eV": -6.43, "lower_mark_eV": -6.6, "upper_mark_eV": -6.3}, "Pb 6p": {"electrons_per_atom": 0.9, "centre_eV": -2.64, "lower_mark_eV": -2.8, "upper_mark_eV": -2.1}, "O 2p": {"electrons_per_atom": 5.2, "centre_eV": -1.08, "lower_mark_eV": -2.7, "upper_mark_eV": -0.2}}, "shares_within_0.3_eV_of_the_valence_band_top_percent": {"O 2p": 94, "Sr 4d": 3, "the rest": 3}, "shares_within_0.3_eV_of_the_conduction_band_bottom_percent": {"O 2p": 30, "Pb 6s": 23, "Sr 4d": 5, "the rest": 42}, "shares_of_the_highest_filled_state_percent": {"O 2p": 95, "Sr 4d": 2, "the rest": 3}, "shares_of_the_lowest_empty_state_percent": {"O 2p": 25, "Pb 6s": 22, "Sr 4d": 5, "the rest": 48}}, "ground_state": {"method": "r²SCAN", "program": "our DFT code", "energy_above_hull_meV_per_atom": 36, "magnetic_order": "none"}, "notes_on_the_results": {"notes": ["The rest of the states lies in shells that aren't named, such as most elements' outer s, or in no orbital, as between the atoms. At the conduction-band bottom it is so large that the named shells are a poor description. Most metals' empty p shells aren't projected on, so their neighbours' counts and shares take in part of that weight."]}, "run_times": {"this_property": ["Our DFT code, r²SCAN single point with density of states, 2 runs (22 atoms, 4×4×4 k-mesh, 8×8×8 k-mesh for the density of states): 13 to 36 s each on 16 vCPUs.", "Of these, the runs added for the analysis of the shells (methods run: r²SCAN) used 9.6 vCPU-minutes.", "Of these, the runs added for the analysis of the band edges (methods run: r²SCAN) used 3.5 vCPU-minutes.", "A calculation may also rest on runs that weren't added for it."]}}